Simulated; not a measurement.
{"formula": "Fe4O5", "space_group": "Cmcm", "property": "vacancy", "of": {"defect": "Fe vacancy", "charge": 0}, "method": {"name": "r²SCAN+U (U = 2.5 eV on Fe) supercell, relaxed in a fixed cell", "program": "dft", "known_error": ""}, "notes": ["Only the neutral defect was calculated, though in a crystal with a gap a charged one may cost less.", "An element's sites are numbered in the order in which the structure lists them.", "The remaining notes are on the crystal's structure and ground state.", "In our tests on oxides, the gap in r²SCAN with a U missed measured ones by 0.5 eV on average, and was about as often too wide as too narrow.", "r²SCAN+U can choose the wrong magnetic order, or give one to a crystal that really has none."], "caution": "Some of these results are doubtful; see the notes after them.", "values": {"formation_energy_with_its_atom_put_in_its_element_eV": null, "element_as": null, "change_of_net_moment_muB": null}, "structure": {"cell": {"a": 2.885, "b": 9.946, "c": 12.593}, "sites": [["Fe", "4a", 0, 0, 0], ["Fe", "4c", 0, 0.4944, 0.25], ["Fe", "8f", 0, 0.2625, 0.6156], ["O", "4c", 0, 0.8458, 0.25], ["O", "8f", 0, 0.0793, 0.1484], ["O", "8f", 0, 0.3654, 0.0358]], "relaxed_in": "r²SCAN+U (U = 2.5 eV on Fe)", "starting_structure": "a measured one from the Crystallography Open Database"}, "ground_state": {"method": "r²SCAN+U", "program": "dft", "energy_above_hull_meV_per_atom": 68, "magnetic_order": "antiferromagnetic", "kind_of_order_is_decided_in_this_method": false}, "notes_on_the_results": {"notes": ["Those differ slightly, which adds to the error of any difference between the runs, and can by itself fail a check.", "Its energy isn't settled. Of the 56 atoms over 5.1 Å away, it moves 20 by more than the 0.5 Å that is allowed. The largest such move is Fe's 0.73 Å, so the supercell may be too small for it, or the crystal unstable. With the atom put back, the supercell doesn't return to the crystal's state, but stays 0.95 eV above it. In a supercell of 108 atoms that repeats every 8.7 Å, the calculation gave 1.33 eV for the vacancy on Fe3, against Fe's fitted energy. Relaxed again without the vacancy, the supercell stays 0.95 eV above the undistorted crystal, so the vacancy is set against the undistorted one, with only 0.05 eV taken off for that. The cell's net moment changed by 6.00 μB. A lone vacancy's energy in this crystal may be very different, so nothing here counts as a value. A learned potential (PET-OMat) gave DFT its first guess. Four further starting structures for DFT, on one of the sites, had a new bond between two of the vacancy's anions, or one anion moved into the empty site. One of the second kind gave the lowest form. Such a starting structure might lower another site too.", "The remaining notes are on the crystal's structure and ground state.", "An atom of Fe has a shortest bond of 2.03 Å, against 2.20 in the starting structure.", "The lowest calculated mixture of competing phases rests on the fitted energy of Fe, with which that metal's compounds are usually off by 0.1 eV for each of its atoms, and seldom by over 0.3. Alloys and other metal-rich compounds of Fe are left out in r²SCAN+U, and one of them might lower the mixture.", "The magnetic order is undecided, since the lowest states are too close to rank with confidence.", "In its magnetic order, a distortion shifts atoms by up to 0.03 Å, which is averaged out in the structure that is given."]}, "run_times": {"this_property": ["The learned potential PET-OMat, relaxations of a supercell with a vacancy (107 atoms, 3 defect positions): 2.9 min on 16 vCPUs (AMD EPYC).", "r²SCAN+U relaxation in a fixed cell, 30 runs (12 k-points, spin-polarised): from 6.5 min (107 atoms, 7 steps) to 69 min (108 atoms, 21 steps) on 16 vCPUs, summing to 12 h.", "r²SCAN+U single point, 7 runs (spin-polarised): from 44 s (36 atoms, 120 k-points) to 45 min (108 atoms, 40 k-points) on 16 vCPUs (Intel Xeon), summing to 78 min.", "r²SCAN+U relaxation in a fixed cell, with its SCF unconverged (107 atoms, 12 k-points, spin-polarised): 83 min on 16 vCPUs (Intel Xeon).", "r²SCAN+U relaxation in a fixed cell (107 atoms, 12 k-points, spin-polarised, 10 steps): 5.0 h on 32 vCPUs (Intel Xeon).", "r²SCAN+U relaxation in a fixed cell (107 atoms, 12 k-points, spin-polarised, 8 steps): 1.9 h on 16 vCPUs (Intel Xeon).", "Together these used 431 vCPU-hours.", "Its runs, timed or not, include those on the perfect crystal, but not any shared ones behind its element's energy."]}}